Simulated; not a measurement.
{"formula": "Cs(NH3)NH2", "space_group": "Pnma", "property": "point defect", "of": {"defect": "C on N's site", "site": ["N", "4c", 0.4945, 0.25, 0.7398]}, "method": {"name": "r²SCAN supercell at one k-point, searched from several starting structures in PBEsol, corrected for its size, and set against HSE06's band edges", "program": "VASP 6.6.1, with our DFT code for the band edges and the permittivity, and pydefect 0.10.1 for the correction", "known_error": "Twenty-four acceptors' levels were 0.26 eV from measured ones on average, and mostly too deep; formation energies were 0.5 eV off for Schottky and Frenkel pairs, nearly all in halides, and a like calculation of neutral oxygen vacancies was 0.8 eV off."}, "notes": ["The remaining notes are on the crystal's structure and ground state.", "The gap in r²SCAN is typically 20 to 30% too narrow, by our tests."], "caution": "Some of these results are doubtful; see the notes after them.", "structure": {"cell": {"a": 7.167, "b": 5.336, "c": 9.915}, "sites": [["Cs", "4c", 0.2205, 0.25, 0.071], ["N", "4c", 0.1426, 0.25, 0.376], ["N", "4c", 0.4945, 0.25, 0.7398], ["H", "4c", 0.1252, 0.25, 0.4784], ["H", "4c", 0.1362, 0.25, 0.756], ["H", "4c", 0.2849, 0.25, 0.3667], ["H", "8d", 0.0488, 0.5933, 0.2928]], "relaxed_in": "r²SCAN", "starting_structure": "a calculated one from the Materials Project"}, "values": {"host_band_gap_eV": 3.93, "stable_charges": [0, -1], "transition_levels": [{"charges": "0/-1", "above_valence_band_eV": 1.91, "below_conduction_band_eV": 2.02}], "formation_energy_with_fermi_level_at_valence_band_top_eV": {"+1": 2.5, "0": 2.33, "-1": 4.24}, "formation_energy_with_fermi_level_in_mid_gap_eV": 2.27, "growth_for_these_energies": {"chemical_potentials_from_elements_at_0_K_eV": {"C": -0.5, "N": -0.85}, "in_equilibrium_with": ["solid Cs₃(NH₃)₂(NH₂)₃ (structure by analogy)", "solid CH₄ from the Materials Project", "solid Cs₃(NH₃)₄H₃ (structure by analogy)"]}, "unpaired_electrons": {"0": 1, "-1": 0}, "capture_of_a_carrier": {"charge_before": 0, "captures": "electron", "zero_phonon_line_eV": 2.02, "relaxation_energy_eV": 1.06, "mean_phonon_energy_meV": 58, "huang_rhys_factor": null, "classical_barrier_to_nonradiative_capture_eV": 0.22, "emission_peak_if_radiative_eV": 0.96, "emission_width_at_300_K_eV": 0.65}}, "ground_state": {"method": "r²SCAN", "program": "our DFT code", "energy_above_hull_meV_per_atom": 0, "magnetic_order": "none"}, "notes_on_the_results": {"notes": ["Charges from +1 to −1 were calculated, in a supercell of 128 atoms whose images lie 12.2 Å apart. There, at one mean-value k-point, away from Γ, VASP relaxed eight defect structures with PBEsol, and then, with r²SCAN, the best at each charge that the defect held. A relaxation stops, often at its first step in the second functional, once it is predicted to gain under 4 meV more in the first or 8 meV in the second, and that gain is counted. One that runs out of steps may have up to 50 meV left. The size correction (after Kumagai and Oba) uses a static permittivity of 5.5 to 9.7 by axis. Of two sites it is on the one that is lowest at a charge of −1, by 1.03 eV in PBEsol. Its other charges were started only there, and on another site its levels may differ.", "Aligned by the mean electrostatic potential, HSE06's valence-band top lies 0.62 eV below r²SCAN's, and its conduction-band bottom 0.17 eV above r²SCAN's, whose gap is 3.14 eV with the supercell's settings. Unless it is said below, a deep level stays put while those edges move, so its depth changes by that edge's shift.", "No positive state was found to be stable in the gap (though the crossing (+1/0) lies only 0.17 eV inside the valence band).", "At a charge of −1, it has 3 H at 1.10 Å, where N had 3 H at 1.03 Å. At a charge of 0, with one unpaired electron and 85% of the atoms' spin on one C, it has 3 H at 1.09 Å, where N had 3 H at 1.03 Å.", "By these energies the crystal can't form from H₂ and N₂ at 1000 K and 1 bar (−0.71 eV for H and −1.03 eV for N), so the growth that needs the least of those gases is taken, whether or not it is the best.", "At a charge of 0 the defect can capture an electron from the conduction-band bottom, which frees 2.02 eV. The atoms then move, by 6.3 amu^½ Å in mass-weighted distance, and give 1.06 eV to phonons, so the emission peaks at 0.96 eV. Of that relaxation, 0.39 eV is the correction for the cell's size, mostly for the ions' polarisation beyond it. The motion and its forces are only those within the cell. By the forces that set off that motion, the phonons' mean energy is 58 meV, and so the Huang–Rhys factor is 18. That makes the band 0.59 eV wide at half its height in the cold, and 0.65 eV at 300 K. The two states' parabolas cross 0.22 eV up, which is the classical barrier to capture without light. Any error in HSE06's gap passes into these energies. Stiff modes rule the phonons' mean energy, and far softer ones the atoms' motion, so that Huang–Rhys factor can't be trusted. In our tests in GaN, this method's emission peaks were 0.15 to 0.9 eV too low.", "Only the nearest neighbours are listed, so longer bonds may be left out. HSE06 often makes so wide a gap too narrow, by a few tenths of an eV or, in the widest, by over 2 eV, so levels may lie further from one edge or both than is given, and one just inside the true gap may be missed. The edges' error also passes into the formation energies of charged states, and of those with a shallow or localised carrier.", "The remaining notes are on the crystal's structure and ground state.", "Learned potentials relaxed some other structures of this formula and put them higher, and DFT didn't calculate them, so one may still be lower."]}, "run_times": {"this_property": ["Our DFT code, r²SCAN single point (32 atoms, 36 k-points): 10 s on 4 vCPUs (Intel Xeon).", "Our DFT code, HSE06 single point with band energies (32 atoms, 18 k-points, bands at 2 k-points): 38 s on 16 vCPUs (AMD EPYC).", "Our DFT code, r²SCAN single point with band energies (32 atoms, 64 k-points, bands at 4 k-points): 4 s on 16 vCPUs (AMD EPYC).", "Our DFT code, r²SCAN DFPT Γ-point phonons, permittivity and Born charges with their ground state (32 atoms, 36 k-points, further k-points of its own for the field's response): 45 s on 16 vCPUs (AMD EPYC).", "pydefect, finite-size charge corrections, 9 runs: 2 to 3 s each on 4 vCPUs, summing to 20 s.", "Its runs, timed or not, include those on the perfect crystal, and any on an element, but not those behind its hull of competing phases."]}}